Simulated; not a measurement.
{"reaction": "FeCpCl(CO)2 → FeCl(CO)2 + Cp", "what": "Loss of Cp from dicarbonylchloro(cyclopentadienyl)iron as a radical, in the gas", "ligands": {"Cp": "cyclopentadienyl", "CO": "carbonyl"}, "about": "Each species is calculated as one uncharged molecule in vacuum, in its lowest form found, whatever its form in a real solid, liquid or vapour. Molecules are chosen to fill series, and some have never been made.", "series": ["Loss of Cp from FeCp(CO)2Z as a radical, in the gas"], "method": {"program": "The DFT code, in Gaussian basis sets, with all electrons and scalar relativity (X2C).", "structures": "Shapes, conformers and spins were searched with the learned potential OrbMol-v2. The lowest few of each spin were then relaxed in PBE0-D3(BJ), which also gave the harmonic vibrations. That used x2c-TZVPPall on C and H, and the energies' basis on other atoms.", "energies": "Single points on those structures, each with a search for lower electronic states, in x2c-TZVPPall (quadruple zeta from K on) with added diffuse functions, and with no counterpoise correction. Open shells are unrestricted, and so is a singlet where that lowers it. Each species has the spin that is lowest in ωB97M-V, which is the main method. ωB97M(2) is a double hybrid. Its second-order term can fail badly for a partly filled d shell, above all in the first row.", "CCSD(T)": "On restricted Hartree–Fock orbitals, in x2c-TZVPPall, plus MP2's change on going to x2c-QZVPPall with added diffuse functions. Hf to Hg instead have cc-pwCVTZ-PP and cc-pwCVQZ-PP, with core potentials. The valence is correlated, with any shells just under it, and the rest is frozen. It isn't extrapolated to a complete basis.", "thermal_terms": "An ideal gas at 1 bar, of rigid rotors with PBE0-D3(BJ)'s unscaled harmonic vibrations. The entropy of modes under about 100 cm⁻¹ is damped by Grimme's formula. Only one conformer counts, so entropies and free energies of floppy molecules are rough. All the methods share these terms, and the spin–orbit shift.", "charges_and_bond_orders": "Intrinsic charges and spin populations come from the DFT code's own form of intrinsic atomic orbitals, and bond orders are Wiberg–Mayer indices in similar orbitals.", "spin_orbit_coupling": "Only degenerate radicals' first-order lowering is counted, from their PBE0 orbitals, or for a free atom from the DFT code's built-in PBE atom."}, "check_against_measurements": "This reaction counts as unchecked, as the check had too few cases like it. On 30 measured transition metals' bond enthalpies (nearly all to F, Cl or methyl, and none of them to Zr or Hf), ωB97M-V is off by a mean of 18 kJ/mol (4.8%), and passes the marks that were set beforehand.", "check_of_the_search": "Of 139 random reactions that were searched again, with 2.5 times the effort and other random starts, 0 of 263 species and 2 of 32 saddles came out over 4 kJ/mol lower. The largest fall in a barrier was 41 kJ/mol (13%). The reaction enthalpies moved by a mean of 0.1 kJ/mol (0.04%). That leaves out 1 whose repeat hadn't ended.", "doubts": ["Some of these results are doubtful; see the notes after them."], "products_less_reactants": {"enthalpy_at_298_K_kJ_per_mol": {"ωB97M-V": 260.7, "PBE0-D3(BJ)": 246.7, "r²SCAN-D4": 301.9, "ωB97M(2)": 460.7, "CCSD(T)": 342.2}, "agreement": "The 5 values agree on its sign. They span 214 kJ/mol, or 82% of ωB97M-V's.", "its_parts_kJ_per_mol": {"ωB97M-V electronic energy": 281.0, "spin–orbit shift": 0.0, "PBE0-D3(BJ) zero-point energy": -28.1, "heating to 298 K": 7.8}, "PBE0-D3(BJ)_entropy_at_298_K_J_per_mol_K": 239, "ωB97M-V_Gibbs_energy_at_1_bar_kJ_per_mol": {"298 K": 189, "500 K": 142, "700 K": 94}, "D3(BJ)_dispersion's_part_of_PBE0's_value_kJ_per_mol": 19.1}, "the_broken_bond_in_PBE0-D3(BJ)": {"ligand": "Cp", "binds": "by 5 of its 5 possible donor atoms", "distances_Å": {"Fe–C": [2.074, 2.075, 2.097, 2.098, 2.111]}, "sum_of_those_bonds'_orders": 1.36, "ligand's_intrinsic_charge_e": -0.19, "ligand's_Bader_charge_e": -0.12, "electronic_energy_to_part_the_unrelaxed_fragments_kJ_per_mol": 411, "their_relaxation_afterwards_kJ_per_mol": {"the rest": -128, "the ligand": -15}}, "ceilings_on_the_rate": {"method": "A rough ceiling, as no path was searched: the equilibrium constant, times the rate at which the two products would rejoin if every collision of hard spheres 5 Å across did so, and at most kT/h. A barrier to rejoining, a change of spin or the need to line up makes the real rate lower, perhaps by powers of ten. It's the forward rate alone, in the high-pressure limit, so a small molecule at a reactor's pressure can be far slower, and a surface far faster. The rates aren't checked against measurements, and an error of 10 kJ/mol changes one 8-fold at 300 °C. The methods share their entropies, whose error can be tenfold too, and isn't in the spread.", "200 °C": {"log10_of_the_rate_per_s": {"PBE0-D3(BJ)": -5.0, "r²SCAN-D4": -11.1, "ωB97M(2)": -28.7, "CCSD(T)": -15.6}, "spread_across_methods_in_powers_of_ten": 23.6, "in_ωB97M-V": {"set_by": "the products' parting", "ΔH_kJ_per_mol": 262, "log10_of_the_prefactor_of_exp(−ΔH/RT)_per_s": 22.3}}, "300 °C": {"log10_of_the_rate_per_s": {"PBE0-D3(BJ)": -0.3, "r²SCAN-D4": -5.4, "ωB97M(2)": -19.8, "CCSD(T)": -9.0}, "spread_across_methods_in_powers_of_ten": 19.5, "in_ωB97M-V": {"set_by": "the products' parting", "ΔH_kJ_per_mol": 262, "log10_of_the_prefactor_of_exp(−ΔH/RT)_per_s": 22.2}}, "400 °C": {"log10_of_the_rate_per_s": {"PBE0-D3(BJ)": 3.0, "r²SCAN-D4": -1.3, "ωB97M(2)": -13.6, "CCSD(T)": -4.5}, "spread_across_methods_in_powers_of_ten": 16.6, "in_ωB97M-V": {"set_by": "the products' parting", "ΔH_kJ_per_mol": 261, "log10_of_the_prefactor_of_exp(−ΔH/RT)_per_s": 22.1}}}, "species": [{"species": "FeCpCl(CO)2", "name": "dicarbonylchloro(cyclopentadienyl)iron", "formula": "C7H5ClFeO2", "spin": "singlet", "spins_tried": ["singlet", "triplet", "quintet"], "starts_relaxed": {"by the learned potential": 58, "by DFT, until clearly higher": 5}, "in_PBE0-D3(BJ)": {"bonds_to_the_centre": [{"ligand": "Cp", "count": 1, "binds": "by 5 of its 5 possible donor atoms", "distances_Å": {"Fe–C": [2.074, 2.075, 2.097, 2.098, 2.111]}, "sum_of_those_bonds'_orders": 1.36, "ligand's_intrinsic_charge_e": -0.19}, {"ligand": "Cl", "count": 1, "distances_Å": {"Fe–Cl": 2.261}, "bond_order": 0.51, "relaxed_force_constant_N_per_m": 172, "ligand's_intrinsic_charge_e": -0.51}, {"ligand": "CO", "count": 2, "distances_Å": {"Fe–C": 1.768}, "bond_order": 0.88, "relaxed_force_constant_N_per_m": 290, "ligand's_intrinsic_charge_e": -0.02}], "angles_degrees": {"C–Fe–C": [94], "C–Fe–Cl": [88], "C–Fe–Cp": [126], "Cl–Fe–Cp": [123]}, "centre's_charge_e": {"intrinsic": 0.74, "Bader": 0.91}, "dipole_moment_D": 5.33, "highest_filled_level_eV": -6.69, "orbital_gap_eV": 5.14, "zero_point_energy_kJ_per_mol": 275.1, "entropy_at_298_K_J_per_mol_K": 423, "strongest_harmonic_infrared_bands_[cm⁻¹,km/mol]": [[578, 62], [594, 53], [646, 52], [2132, 772], [2166, 684]], "atoms_Å": "Fe 0.000 0.000 0.000; C -0.159 2.015 0.465; C 1.123 1.543 0.813; C 0.965 0.514 1.791; C -0.417 0.370 2.036; C -1.123 1.282 1.222; H -0.373 2.784 -0.261; H 2.057 1.891 0.401; H 1.755 -0.058 2.250; H -0.864 -0.386 2.659; H -2.194 1.393 1.174; Cl -0.840 -2.083 0.261; C -0.973 0.144 -1.469; O -1.614 0.253 -2.399; C 1.384 -0.727 -0.822; O 2.290 -1.189 -1.328"}}, {"species": "FeCl(CO)2", "name": "dicarbonylchloroiron", "formula": "C2ClFeO2", "spin": "quartet", "⟨S²⟩_in_ωB97M-V": 3.822, "spins_tried": ["doublet", "quartet"], "electronic_energies_of_other_low_spins_over_this_one_kJ_per_mol": {"doublet": {"ωB97M-V": 39.5, "PBE0-D3(BJ)": 32.7, "r²SCAN-D4": -7.4, "ωB97M(2)": -58.6}}, "starts_relaxed": {"by the learned potential": 34, "by DFT, until clearly higher": 11}, "in_PBE0-D3(BJ)": {"bonds_to_the_centre": [{"ligand": "Cl", "count": 1, "distances_Å": {"Fe–Cl": 2.149}, "bond_order": 0.53, "relaxed_force_constant_N_per_m": 209, "ligand's_intrinsic_charge_e": -0.64}, {"ligand": "CO", "count": 2, "distances_Å": {"Fe–C": 1.911}, "bond_order": 0.67, "relaxed_force_constant_N_per_m": 138, "ligand's_intrinsic_charge_e": -0.14}], "angles_degrees": {"C–Fe–C": [113], "C–Fe–Cl": [124]}, "centre's_charge_e": {"intrinsic": 0.92, "Bader": 1.01}, "centre's_intrinsic_spin_population": 3.06, "dipole_moment_D": 3.48, "highest_filled_level_eV": -6.61, "orbital_gap_eV": 3.21, "zero_point_energy_kJ_per_mol": 41.6, "entropy_at_298_K_J_per_mol_K": 376, "strongest_harmonic_infrared_bands_[cm⁻¹,km/mol]": [[331, 105], [357, 59], [429, 20], [2100, 1873], [2190, 347]], "atoms_Å": "Fe 0.000 0.000 0.000; Cl 0.603 -2.022 0.405; C -1.808 0.609 0.114; O -2.902 0.882 0.205; C 1.210 1.387 -0.514; O 1.995 2.146 -0.814"}}, {"species": "Cp", "name": "cyclopentadienyl radical", "formula": "C5H5", "smiles": "[CH]1C=CC=C1", "spin": "doublet", "⟨S²⟩_in_ωB97M-V": 0.767}], "notes_on_the_results": {"doubts": ["ωB97M-V's reaction energy is 82 kJ/mol below CCSD(T)'s 363 (both electronic), so the main value is unsure.", "The reaction energy by ωB97M(2) lies 159 kJ/mol outside the range of ωB97M-V, PBE0-D3(BJ) and r²SCAN-D4. Either side may be wrong, as where one determinant describes a species badly.", "The methods disagree on the spin of FeCl(CO)2: the doublet is lower in r²SCAN-D4 and ωB97M(2). Every value is for the quartet.", "CCSD(T) is unsure for FeCpCl(CO)2, whose T1 diagnostic is 0.049."]}, "run_times": ["search over shapes, conformers and spins, with the learned potential OrbMol-v2, 3 runs (6 to 16 atoms): 20 to 211 s each on 4 vCPUs (AMD EPYC, Intel Xeon).", "PBE0-D3(BJ) relaxations and vibrations, in the DFT code (16 atoms): 1,512 s on 8 vCPUs (AMD EPYC).", "single points in four functionals, with PBE0's charges and bond orders, in the DFT code (16 atoms): 743 s on 8 vCPUs (AMD EPYC).", "PBE0-D3(BJ) relaxations and vibrations, in the DFT code, 2 runs (6 to 10 atoms): 28 to 2,882 s each on 4 vCPUs (AMD EPYC).", "single points in four functionals, with PBE0's charges and bond orders, in the DFT code, 3 runs (6 to 10 atoms): 54 to 263 s each on 4 vCPUs (AMD EPYC).", "CCSD(T) in a triple-zeta basis, and MP2 in a quadruple-zeta one, in the DFT code (16 atoms): 825 s on 32 vCPUs (AMD EPYC).", "CCSD(T) in a triple-zeta basis, and MP2 in a quadruple-zeta one, in the DFT code, 2 runs (6 to 10 atoms): 66 to 1,530 s each on 8 vCPUs (AMD EPYC).", "PBE0-D3(BJ) single points of the two unrelaxed fragments, in the DFT code (6 atoms): 30 s on 4 vCPUs (AMD EPYC)."]}